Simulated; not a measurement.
{"formula": "CsOsF8", "space_group": "P4/nmm", "property": "lattice thermal conductivity", "of": {"temperature_K": 600}, "method": {"name": "the phonons' Boltzmann equation with three-phonon, four-phonon and isotope scattering but none by spins, and wave-like tunnelling between branches, on forces from r²SCAN", "program": "The DFT code, phono3py 4.13 and FourPhonon 1.3, with our own scripts for the force constants", "known_error": "In our tests near 300 K, some in PBEsol, crystals that were too anharmonic for this method or had imaginary modes came out at 0.3 to 4 times the measured value."}, "notes": ["The crystal is taken as perfectly ordered, and any mixing of its elements on one kind of site, as in a solid solution, would usually lower the conductivity, and greatly if their masses differ widely.", "The forces are those of the antiferromagnetic state that was calculated, at 0 K. Heat that the spins carry is left out, and so is their scattering of phonons. That scattering would lower the lattice's part, above all where the spins are disordered. In our test at 300 K, MnF₂, MnO and MnTe, and NiO and Fe₂O₃ with a U, came out at 0.7 to 1.4 times their measured conductivities, but Cr₂O₃ at 3.4 times.", "An element's sites are numbered in the order in which the structure lists them.", "Wavevectors q are in the reciprocal axes of the conventional cell.", "The values leave out spin–orbit coupling.", "The remaining notes are on the crystal's structure and ground state.", "The magnetic orders were compared without spin–orbit coupling, which is strong on Os, and can change which is lowest.", "r²SCAN can choose the wrong magnetic order, or give one to a crystal that really has none."], "caution": "Some of these results are doubtful; see the notes after them.", "structure": {"origin_choice": 2, "cell": {"a": 7.862, "c": 5.094}, "sites": [["Cs", "2a", 0.75, 0.25, 0], ["Os", "2c", 0.25, 0.25, 0.3839], ["F", "8i", 0.25, 0.0449, 0.5799], ["F", "8j", 0.1054, 0.1054, 0.1823]], "relaxed_in": "r²SCAN", "starting_structure": "a guess, made by putting other elements into another crystal's structure, and relaxing or resizing it with learned potentials"}, "values": {"conductivity_W_per_m_K": null}, "ground_state": {"method": "r²SCAN", "program": "dft", "energy_above_hull_meV_per_atom": 0, "magnetic_order": "antiferromagnetic"}, "notes_on_the_results": {"notes": ["The conductivity isn't settled, since at 600 K the calculated widths of its phonons are on average 64.3% of their frequencies, counting none as over 100%, and we trust this perturbation theory only up to 8%. Without four-phonon scattering, whose calculated rates are unsure once they are so high, the mean width would be 9.5%. The fitted force constants give no imaginary phonon.", "The solution itself came to 1.96 W/(m K), as a mean over directions. That and the figures below may be far off, and count as no values. In our tests, crystals that were too anharmonic mostly came out at 0.4 to 0.9 times their measured conductivities, but CuI at 4 times. The force constants were fitted to the forces in 32 randomly displaced supercells, with Born charges found by perturbation theory with PBEsol+U, on the crystal as relaxed in that, with a U of 2.5 eV on Os.", "By direction, the solution came to 2.03 W/(m K) in the plane of a and b, and 1.82 along c.", "The heat capacity is 2.47 MJ/(m³ K). In displacements as large as classical thermal motion's, the cubic forces are 21% of the harmonic ones. The strongest bonds set that figure, which says little of a loosely held atom. Over all the modes, most of which carry little heat, the phonons' widths are on average 64.3% of their frequencies, and would be 9.5% without four-phonon scattering. Four-phonon collisions make 78% of the scattering of those that carry the heat.", "Half of the heat is carried by phonons below 326 cm⁻¹, and nine tenths below 617, in a spectrum that reaches 660 and whose widest gap runs from 131 to 245. Half is carried by free paths of over 0.10 nm, in modes that hold 3.6% of the heat capacity. Half is carried by phonons that are faster than 0.73 km/s, and half by those that live longer than 0.12 ps. These medians follow whichever modes still carry the heat, so more scattering can raise them.", "By frequency, in steps of 100 cm⁻¹ from zero, the shares of the heat are 38, 1, 0, 41, 4, 5 and 11%. By branch, counted from the lowest at each wavevector, the first 6 carry 5, 4, 1, 0, 0 and 1%, and the other 54 together 89%.", "These are the 8 modes with the largest shares of the heat on this mesh of 441 wavevectors, each with its number of equivalent wavevectors, its frequency, speed and lifetime, and their joint share: branch 26 at q = (1/7, 0, 1/9), ×8, 327 cm⁻¹, 1.4 km/s, 0.41 ps, 2.7%; branch 26 at q = (2/7, 1/7, 2/9), ×16, 329 cm⁻¹, 0.78 km/s, 0.44 ps, 1.7%; branch 11 at q = (3/7, 1/7, 1/9), ×16, 52 cm⁻¹, 1.4 km/s, 0.11 ps, 1.4%; branch 57 at q = (3/7, 2/7, 1/9), ×16, 639 cm⁻¹, 1.1 km/s, 0.21 ps, 1.4%; branch 2 at q = (0, 0, 1/9), ×2, 9 cm⁻¹, 1.2 km/s, 0.57 ps, 1.3%; branch 1 at q = (0, 0, 1/9), ×2, 9 cm⁻¹, 1.2 km/s, 0.57 ps, 1.3%; branch 26 at q = (3/7, 0, 2/9), ×8, 327 cm⁻¹, 0.73 km/s, 0.70 ps, 1.1%; branch 26 at q = (3/7, 1/7, 2/9), ×16, 327 cm⁻¹, 0.72 km/s, 0.36 ps, 1.1%. The modes nearest Γ also stand for the longer waves that the mesh misses, so their shares, and those of the lowest frequencies, depend on the mesh. The four-phonon rates are sampled at random, so the lifetime and share of a mode that is scattered mostly that way can be far off.", "It would be 7% higher without four-phonon scattering, the same with one isotope of each element, and the same by relaxation times. Tunnelling between modes gives 100% of it, or 2.0 W/(m K), which is left out of the shares of the heat above. In grains of 100 nm, whose walls scatter every phonon, it is 1.96 W/(m K), or 100% as much. That includes 2.0 W/(m K) of tunnelling, which was calculated again with the walls' scattering added to the modes' widths. Of the heat in those grains, tunnelling aside, half is carried below 326 cm⁻¹ and nine tenths below 618, and the lowest three branches carry 10%. With tunnelling, the conductivity within such a grain is 2.03 W/(m K) along a, 2.03 along b and 1.82 along c. Tunnelling isn't calculated again for the mean values without four-phonon scattering and with one isotope of each element, but is held at 2.0 W/(m K).", "By the fitted force constants, the lowest optical mode at Γ is 18 cm⁻¹, with 82% of its kinetic energy on F (62% on F1 and 20% on F2) and 17% on Os; and the lowest mode of the waves that double the cell, at X, is 15 cm⁻¹, moving the atoms mostly perpendicular to c, with 60% of its kinetic energy on F (50% on F1 and 10% on F2) and 34% on Os. Under 40 cm⁻¹ the fit can be off by tens of cm⁻¹, and can hide a weak instability. A mode can be low because its atoms are heavy, so these shares needn't show which atom is held most loosely.", "At 600 K its phonons are strongly damped. Heat then also shifts their frequencies, which is left out, and can change the value by a third or more.", "In its harmonic spectrum, by frozen waves, a mode at Γ or on the zone's boundary is too soft, beside the calculation's noise, to be sure of its frequency or that it's real.", "The remaining notes are on the crystal's structure and ground state.", "Without a U, the gap in r²SCAN of a compound with moments on an open d shell can be several times too narrow."]}, "run_times": {"this_property": ["Drawing of randomly displaced supercells: 3 s on 4 vCPUs (AMD EPYC).", "r²SCAN single point, 36 runs (spin-polarised): from 43 s (160 atoms, 4 k-points) to 6.5 min (200 atoms, 2×2×2 k-mesh) on 16 vCPUs, summing to 83 min.", "PBEsol+U single point, 2 runs (40 atoms, 3×3×3 k-mesh, spin-polarised): 25 to 26 s each on 4 vCPUs (Intel Xeon).", "PBEsol+U single point (40 atoms, 64 k-points, spin-polarised): 35 s on 16 vCPUs (Intel Xeon).", "PBEsol+U search for the lowest filling of the orbitals (40 atoms, 4 k-points, spin-polarised, light settings): 14 s on 4 vCPUs (Intel Xeon).", "PBEsol+U relaxation (40 atoms, 3×3×3 k-mesh, spin-polarised, 7 steps): 25 s on 16 vCPUs (Intel Xeon).", "PBEsol+U single point with band energies, 2 runs (40 atoms, 64 k-points, spin-polarised): 50 s (bands at 14 k-points) and 64 s (bands at 29 k-points) on 16 vCPUs (Intel Xeon).", "PBEsol+U DFPT permittivity and Born charges with their ground state (40 atoms, 36 k-points, further k-points of its own for the field's response, spin-polarised): 84 s on 16 vCPUs (Intel Xeon).", "phono3py and FourPhonon, phonon Boltzmann transport with three-phonon scattering and randomly sampled four-phonon processes, after a fit of force constants to given forces (20 atoms, 441 three-phonon q-points): 3.5 min on 16 vCPUs (AMD EPYC).", "Together these used 24 vCPU-hours."]}}